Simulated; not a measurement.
{"step": "Si2H6* + Cl* → SiH3SiH2* + HCl*", "covered_by": "Cl*, 14 in the cell, or 9.2 a nm²", "face": "TaSi₂(10-12)", "about": "Part of a network of reactions for the thermal atomic layer deposition of TaSi2 on itself. The slab was cut from the crystal at rev-vdW-DF2's lattice (a = 4.800, c = 6.586 Å), and is 7.6 Å thick, with its lowest 52% of atoms held and Si outermost. In rev-vdW-DF2 it had the lowest surface energy of 24 endings of 6 low-index faces that aren't polar, each in its smallest cell, at chemical potentials midway between those of the film's equilibria with its two neighbouring solids. In rev-vdW-DF2's tests of this slab with Cl, CO and an adatom, a finer k-mesh than the energies' moved an energy of adsorption by up to 0.009 eV (0.6%), a wider cell (where the site was the same) by 0.01 eV (0.7%), and more held layers by 0.06 eV (3.8%), where the percentages are of those energies' mean size.", "method": "Plane-wave PAW DFT in our DFT code. rev-vdW-DF2 made the structures and vibrations, from starts that learned potentials proposed, and r²SCAN+rVV10, optB88-vdW and RPBE are single points on those structures. optB88-vdW is close kin to rev-vdW-DF2, so their agreement shows little. RPBE has no dispersion, so it binds large fragments too weakly, to the slab and to each other. A star marks what is adsorbed. Energies are electronic, with no zero-point energy unless they say so. PET-MAD ran with D3 dispersion. The slab is Ta27Si60, with its lowest 45 atoms held, in a cell of 1.53 nm² by 27.5 Å, with a dipole correction. Its k-mesh is 2×2 shifted for structures and 3×3 shifted for energies, which are extrapolated from a Gaussian smearing of 0.2 eV. Each energy had a search for lower electronic states. rev-vdW-DF2's also tested for a magnet, and the other methods have spin only where it found one. In a bond or a structure the slab's atoms are marked (s) and the layer's (l), and z is from the slab's highest atom under the layer alone. Atoms count as bonded within 1.22 times the sum of their covalent radii plus 0.1 Å, and hollows of different stacking aren't told apart. Wavenumbers are with the slab held still, so by the reduced mass the stretch of a bond to one of its atoms is too low, by up to about half where that atom is much the lighter. The layer is held still too, so the stretch of a heavy atom's bond to one of its light atoms can be several times too low. The layer's copies are spectators, and whatever the equation names is added to them. Every structure has that same count, which stay whole on the slab but are arranged anew, and its energy is taken against the layer alone, as its own search arranged it, which needn't be the lowest way. What is added can squeeze the spectators into the rest of a small cell, which can cost more than on a wide face at this coverage. Only a metal atom that is added, bare or in a complex, may bond to spectators, and not if one of its ligands is their like. Any other bond to one counts as another species, and so as another step. Whether such a layer would form, or last at a process's temperature, isn't tested here. Each reactant and product is at its lowest found, in a cell of its own with the whole layer. But Si2H6* was sought by landing the free molecule, so a lower form may lie behind a barrier. A path may pass through such a form, and the values still count from the given one.", "the_layer_alone_in_rev-vdW-DF2": {"copies_by_their_bonds": {"Cl to 1 Si and 1 Ta": 8, "Cl to 1 Si": 6}, "it_rebuilds_the_face": "It moves atoms of the slab by up to about 1.4 Å."}, "search": "The learned potential PET-MAD began 18 scans and 40 guesses with the bonds half made, tried tops in 112 further arrangements of the spectators, and refined the lowest. A further search put DFT's top on the clean face among the spectators. DFT tried only the lowest few paths, and a lower one may exist. Moves between sites, of the spectators too, are taken to be faster than the step.", "known_errors": ["Against 15 barriers of small molecules on Ru, Rh, Ir and NiAl, derived from measurements (three are those of functionals that match molecular beams, one of them RPBE), the mean absolute error was 0.41 eV (46% of the mean size) in rev-vdW-DF2, 0.50 (55%) in r²SCAN+rVV10, 0.35 (39%) in optB88-vdW and 0.16 (18%) in RPBE. On average rev-vdW-DF2 put the 7 from the gas 0.56 eV (77%) too low, the 5 splittings on the surface 0.29 eV (31%) too low and the 3 recombinations 0.28 eV (22%) too high. In rev-vdW-DF2, 29 differences between them of over 0.2 eV (0.87 on average) were 58% off, and 86% had the right sign. So rev-vdW-DF2 missed our pass mark (0.2 eV and 25%, with differences under 50% off and 85% right in sign). RPBE met it. Trends between faces are barely tested. No measured case had a halogen, a precursor or a large ligand, or was on Mo or a silicide.", "That check is of clean faces. Among spectators only two values were checked, water's binding among O on Ru and CO's barrier to burning among O on Rh (with 0.44 of a layer, against the measured 0.5), and the mean absolute error was 0.18 eV (20% of the mean size) in rev-vdW-DF2, 0.33 (37%) in r²SCAN+rVV10, 0.18 (21%) in optB88-vdW and 0.27 (30%) in RPBE. These are too few for a pass.", "A lower arrangement may exist. A fragment that is no step's reactant has seldom had such a start.", "It found one for 1 of the 2 that had none.", "In 14 random cases with no spin in the narrower cells, VASP's r²SCAN+rVV10 gave the saddles' heights over their two ends within 0.008 eV of this program's on average (1.0% of their mean size), and 0.04 eV at worst."], "outcome": "The top is a saddle that was converged on DFT's forces, with a negative curvature along its mode. DFT relaxations from its two sides gave the structures before and after it. Those could stop at 0.05 eV/Å, so either may be a shelf and no true minimum.", "top_above_the_reactants_eV": {"covered": {"rev-vdW-DF2": 2.83, "r²SCAN+rVV10": 3.01, "optB88-vdW": 2.98, "RPBE": 3.52, "range": "0.69 eV, 22% of their mean size (0.18 eV without RPBE)"}, "clean": {"r²SCAN+rVV10": 2.45, "optB88-vdW": 2.03, "RPBE": 1.95}}, "top_above_the_products_eV": {"covered": {"rev-vdW-DF2": 2.01, "r²SCAN+rVV10": 2.37, "optB88-vdW": 2.12, "RPBE": 2.72, "range": "0.71 eV, 31% of their mean size (0.36 eV without RPBE)"}, "clean": {"r²SCAN+rVV10": 1.33, "optB88-vdW": 0.91, "RPBE": 1.16}}, "reaction_energy_eV": {"covered": {"r²SCAN+rVV10": 0.64, "optB88-vdW": 0.86, "RPBE": 0.8, "signs": "agree"}}, "rise_of_the_top_from_the_clean_face_eV": {"r²SCAN+rVV10": 3.25, "optB88-vdW": 2.81, "RPBE": 3.67, "signs": "agree"}, "rates": {"about": "By transition-state theory, at kT/h over the highest in free energy of the top and the two sides, with no tunnelling, diffusion or count of equivalent paths. Where two fragments meet, a constant is per site, and is to be multiplied by both coverages. The adsorbate's atoms vibrate harmonically on a rigid slab, with imaginary modes and those under 50 cm⁻¹ raised to that, which understates the entropy of what is loosely bound. They leave out the layer's own vibrations and the entropy of its arrangements.", "°C": [200, 300, 400], "forward": {"rev-vdW-DF2_zero_point_change_to_the_top_eV": -0.08, "rev-vdW-DF2_prefactor_over_the_top_at_300_°C_per_s": "2.5e+11", "log10_rate_constant_per_s": {"rev-vdW-DF2": [-17.8, -12.7, -9.1], "r²SCAN+rVV10": [-19.8, -14.3, -10.5], "optB88-vdW": [-19.4, -14.0, -10.2], "RPBE": [-25.2, -18.8, -14.3], "range": [7.4, 6.1, 5.2], "range_without_RPBE": [2.0, 1.6, 1.4]}}, "backward": {"rev-vdW-DF2_zero_point_change_to_the_top_eV": -0.07, "rev-vdW-DF2_prefactor_over_the_top_at_300_°C_per_s": "7.6e+10", "log10_rate_constant_per_s": {"rev-vdW-DF2": [-9.8, -6.2, -3.7], "r²SCAN+rVV10": [-13.6, -9.3, -6.3], "optB88-vdW": [-10.9, -7.1, -4.5], "RPBE": [-17.3, -12.4, -9.0], "range": [7.5, 6.2, 5.3], "range_without_RPBE": [3.8, 3.1, 2.6]}}}, "in_rev-vdW-DF2": {"apart": {"Si2H6*": "it lies clear of the slab", "Cl*": "Cl to 1 Si and 1 Ta", "HCl*": "it lies clear of the slab", "SiH3SiH2*": "Si to 1 Si"}, "along_the_path": {"before": {"eV_against_the_top_on_the_structures_mesh": -1.45, "parting_Si1–H3_Å": 1.55, "forming_H3–Cl9_Å": 4.15, "bonded": "Cl to 1 Si"}, "top": {"eV_against_the_top_on_the_structures_mesh": 0.0, "parting_Si1–H3_Å": 1.87, "forming_H3–Cl9_Å": 1.71, "bonded": "H to 1 Si"}, "after": {"eV_against_the_top_on_the_structures_mesh": -1.88, "parting_Si1–H3_Å": 3.1, "forming_H3–Cl9_Å": 1.3, "bonded": "Si to 1 Si"}}, "at_the_top": {"bonds_to_the_slab_Å": {"H3–Si(s)": [1.9]}, "own_bonds_Å": {"Si1–H2": 1.5, "Si1–H3": 1.87, "Si1–H4": 1.49, "Si1–Si5": 2.36, "Si5–H6": 1.5, "Si5–H7": 1.49, "Si5–H8": 1.49}, "bader_charge_e": -0.23, "bader_charges_e": {"Si1": 1.49, "H2": -0.62, "H3": -0.16, "H4": -0.61, "Si5": 2.04, "H6": -0.63, "H7": -0.64, "H8": -0.64, "Cl9": -0.47}, "work_function_eV": {"the_layer_alone": 5.46, "with_it": 5.44}, "wavenumbers_cm-1": "883i 65 73 108 113 131 161 177 202 214 373 406 486 534 638 668 811 834 900 910 920 974 2115 2130 2154 2163 2194", "to_the_nearest_spectators_Å": ["Si1–Cl(l) 2.92", "Cl9–Cl(l) 3.11", "Si5–Cl(l) 3.15"]}}, "notes": ["Si2H6* is bound differently on the clean face (Si to 1 Si and 2 Ta; H to 1 Ta; Si to 1 Si and 1 Ta; H to 1 Si), so the two faces' values are of unlike states.", "The two faces' tops are bound in unlike ways, so their difference includes a change of path."], "doubts": ["Some of these results are doubtful; see the notes after them."], "notes_on_the_results": {"doubts": ["Si2H6*, with the layer, moves an atom of the slab by about 2.01 Å, so it doesn't simply lie on the face as that was cut.", "On PET-MAD 18 of 112 starts of Si2H6* broke up, so it may split where it reaches the slab, as most of those starts put it in a ready hole in the layer. Its state is only the lowest that stayed whole.", "On PET-MAD 13 of 40 starts of Si2H6* on the clean face broke up, so it may split as it lands. Its state is only the lowest that stayed whole.", "Cl*, with the layer, moves an atom of the slab by about 1.52 Å, so it doesn't simply lie on the face as that was cut.", "In rev-vdW-DF2 2 of 5 starts of Cl* didn't stay as they were. The lowest of those moved an atom of the surface by 2.3 Å, 0.40 eV below the given state, which may be short-lived.", "HCl*, with the layer, moves an atom of the slab by about 1.41 Å, so it doesn't simply lie on the face as that was cut.", "SiH3SiH2*, with the layer, moves an atom of the slab by about 1.69 Å, so it doesn't simply lie on the face as that was cut.", "The top, with the layer, moves an atom of the slab by about 1.32 Å, so it doesn't simply lie on the face as that was cut.", "The layer itself may not last. In rev-vdW-DF2 a structure of it in which one of the slab's atoms left its site lay 0.32 eV lower, and was set aside."]}, "run_times": ["a search for a fragment's layers with the learned potential PET-MAD (108 atoms): 3,490 s on 16 vCPUs (AMD EPYC).", "anneals by molecular dynamics, and relaxations with a learned potential, and not DFT (101 atoms): 125 s on one shared H100.", "relaxations with a learned potential, and not DFT (101 atoms): 1 s on one shared H100.", "rev-vdW-DF2 relaxation of a slab in our DFT code, 4 runs (101 atoms): 120 to 196 s each on 16 vCPUs (AMD EPYC).", "rev-vdW-DF2 single point on a slab in our DFT code, with a search for lower electronic states, 4 runs (101 to 110 atoms): 53 to 532 s each on 16 vCPUs (AMD EPYC).", "a search for a fragment's poses with the learned potential PET-MAD (95 atoms): 487 s on 16 vCPUs (AMD EPYC).", "a search for a step's saddles with the learned potential PET-MAD, 3 runs (96 to 110 atoms): 1,633 to 3,232 s each on 16 vCPUs (AMD EPYC, Intel Xeon).", "a search for a fragment's poses among spectators with the learned potential PET-MAD (109 atoms): 1,953 s on 16 vCPUs (AMD EPYC).", "rev-vdW-DF2 search for a saddle and its ends in our DFT code, with the learned potential PET-MAD choosing the steps (110 atoms): 987 s on 16 vCPUs (AMD EPYC).", "r²SCAN+rVV10 single point on a slab in our DFT code, with a search for lower electronic states, 2 runs (101 to 110 atoms): 284 to 432 s each on 16 vCPUs (AMD EPYC, Intel Xeon).", "optB88-vdW single point on a slab in our DFT code, with a search for lower electronic states, 2 runs (101 to 110 atoms): 117 to 131 s each on 16 vCPUs (AMD EPYC, Intel Xeon).", "RPBE single point on a slab in our DFT code, with a search for lower electronic states, 2 runs (101 to 110 atoms): 97 to 197 s each on 16 vCPUs (AMD EPYC, Intel Xeon).", "rev-vdW-DF2 force constants of an adsorbate by finite differences in our DFT code, 2 runs (110 atoms): 437 to 879 s each on 16 vCPUs (AMD EPYC, Intel Xeon)."]}